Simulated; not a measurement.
{"formula": "InF", "space_group": "P4/nmm", "property": "surface energy and work function", "of": {"face": "(1 0 1)", "termination": "F, with In at 0.63 Å beneath it as cut"}, "method": {"name": "r²SCAN+rVV10 on a slab", "program": "dft", "known_error": "In our r²SCAN tests, work functions were 0.2 eV too low on average and up to 0.7 (37 faces of 16 crystals), and five elements' mean surface energies within 21% of measurement; compounds' are untested."}, "notes": ["The surface stress is rough: in our test on one face of a metal, it went from 0.8 to 1.9 N/m with the mesh and the thickness.", "Layers, chains or molecules can stay where the learned potential left them, with forces under the limit, so the outer atoms' moves are unsure.", "The cut breaks 8.2 In–F (2.41 Å) bonds per nm², for the two new faces together.", "The slab is bare and stoichiometric. A learned potential (PET-OMat) chose its cut and starting positions, from which r²SCAN+rVV10 relaxed it. A reconstruction may have been missed, and no other thickness was tried."], "values": {"surface_energy_J_per_m2": 0.34, "work_function_eV": 3.85, "tensile_surface_stress_averaged_over_directions_N_per_m": 0.0, "outer_atoms_move_out_from_slab_middle_A": {"F": -0.07}}, "structure": {"origin_choice": 2, "cell": {"a": 3.889, "c": 4.873}, "sites": [["In", "2c", 0.25, 0.25, 0.2938], ["F", "2a", 0.75, 0.25, 0]], "relaxed_in": "r²SCAN+rVV10", "starting_structure": "a calculated one from the Alexandria database", "slab": {"atoms": 20, "thickness_A": 15.2, "surface_cell": {"a": 3.89, "b": 6.23, "gamma": 90.0}}}, "ground_state": {"method": "r²SCAN+rVV10", "program": "dft", "energy_above_hull_meV_per_atom": 23, "magnetic_order": "none"}, "run_times": {"this_property": ["The learned potential PET-OMat, first guess at the structure, which DFT may not use (4 atoms): 8 s on 4 vCPUs (AMD EPYC).", "The learned potential PET-OMat, screening and relaxations of candidate slabs, 3 runs (at most 112 atoms): from 29 s (1 face) to 2.4 min (12 faces) on 16 vCPUs (AMD EPYC), summing to 3.4 min.", "r²SCAN+rVV10 relaxation in a fixed cell, 4 runs (cell with vacuum, 5 steps): from 17 s (12 atoms, 100 k-points) to 69 s (32 atoms, 40 k-points) on 16 vCPUs (Intel Xeon), summing to 2.5 min.", "r²SCAN+rVV10 single point, 4 runs: from 14 s (4 atoms, 14×14×14 k-mesh) to 49 s (4 atoms, 2,772 k-points) on 4 vCPUs (Intel Xeon), summing to 1.8 min.", "r²SCAN+rVV10 single point, 4 runs: from 13 s (8 atoms, 1,428 k-points) to 81 s (32 atoms, 84 k-points, cell with vacuum) on 16 vCPUs (Intel Xeon), summing to 2.6 min.", "r²SCAN+rVV10 single point with band energies (12 atoms, 196 k-points, bands at 23 k-points, cell with vacuum): 9 s on 16 vCPUs (Intel Xeon).", "Together these used 2.4 vCPU-hours.", "These runs were for 4 cuts of its faces together."]}}